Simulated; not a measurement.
{"material": "amorphous SiO₂/largely crystalline HfO₂ with an oxide layer of 75% Pa and 25% V", "family": "dipole layers between amorphous silica and largely crystalline hafnia", "design": {"dopant": "V", "codopant": "Pa", "share": 75}, "added_cations_1e14_per_cm2": {"Pa": 5.44, "V": 1.81}, "method": "Learned potentials made this structure. NEP89 quenched the two films, and PET-MAD relaxed them, and then, with every mass set to 25 u, melted the middle of the stack at 5000 K, held it at 3200 K for 4.5 ps, cooled it to 1400 K in 9 ps and then to 100 K, and relaxed it. r²SCAN at 500 eV (PAW, Γ point, dipole correction) then relaxed it for up to 12 steps, towards 0.12 eV/Å. Atoms tagged 0 stayed where the potentials put them, and those tagged 2 moved as one body. The undoped stacks' and crystalline oxides' values were calculated beforehand in the DFT code, with the same PAW files. A threshold shift is the vacuum step of a blank, which is the same stack with a layer of HfO₂, less this stack's.", "check_against_measurements": "This method missed its check: for six elements, differences between mean shifts were 0.32 V off, where 0.25 was allowed and predicting no change gives 0.44. That supports a large change's direction, and not its size. The other quantities are unchecked. No measured shift was compared for Pa. No measured shift was compared for V.", "limits": "There is no silicon channel, gate metal or fixed charge, and the layer was put at the interface by hand. The potentials have no explicit long-range electrostatics. PET-MAD's energies favour large dipoles more than r²SCAN's do, so it probably exaggerates differences between layers. The slab's free faces can set its gap. The melt's height is fixed by an assumed volume for each oxide, which the added thickness mostly repeats.", "note": "This is one small glass. Its step scatters from glass to glass by 0.6 to 1.2 V, depending on the layer, so only the mean of many is a prediction. A state's shares are as the DFT code divides it among the atoms, and another division would give other shares.", "zero_of_the_shifts": "The blank only adds HfO₂ to HfO₂, which should shift nothing, yet its vacuum step lies 0.26 ± 0.05 V from that of the stack with no layer, for an unknown cause. So the zero of these shifts is unsure by about that much, and those from the blank were mostly more negative than the measured ones.", "threshold_shift_of_all_cells_V": {"mean": -0.267, "standard_error": 0.06, "cells": 127, "mean_from_the_stack_with_no_layer": -0.001}, "r2SCAN": {"vacuum_step_hafnia_less_silica_eV": -1.906, "slab_gap_eV": 2.731, "highest_filled_state_shares": {"Si": 0.01, "O": 0.9, "Hf": 0.01, "Pa": 0.08, "V": 0.01}, "lowest_empty_state_shares": {"Si": 0.0, "O": 0.24, "Hf": 0.0, "Pa": 0.15, "V": 0.61}, "threshold_shift_V": 0.301, "largest_force_left_eV_per_angstrom": 0.088, "dopants": {"Pa": {"effective_coordination_number": 5.54, "oxygen_bond_angstrom": 2.19, "share_of_its_oxygens_on_Si": 0.33, "share_of_its_oxygens_on_Hf": 0.22}, "V": {"effective_coordination_number": 4.08, "oxygen_bond_angstrom": 1.74, "share_of_its_oxygens_on_Si": 0.11, "share_of_its_oxygens_on_Hf": 0.11}}, "Si_O_Si_bridges": 40, "oxygens_on_one_Si": 16, "O_O_bonds": 0}, "structure_from_the_learned_potentials": {"cell_angstrom": [10.5, 10.5, 30.0], "elements": "Si Si O O Si O O Si O Si Si Si O O O O Si Si O O O O Si O O O O O Si O Si O O O O O Si O Si O Si O O O O O O O O O Si O Si Si Si Si O Si O O O O O Si Si O O O O O O Si O Hf O Hf O O O O O O O O O Hf O Hf Hf O O O O O O Hf Hf O Hf Hf O O O O O O Hf Hf O Hf Hf Hf O O Hf O Hf O O Hf O Hf O O Hf Hf O Hf O O O O O O Hf O O O O Hf O Hf O O O O O O Pa Pa Pa O O Pa O O Pa O O O O O O Pa V O V O O O O O", "tags": "0110000100011010001011010101101001010110101110000001011100011110110101012221211111212112122112121111211222211121222122222222121122211122112211111111111111111111111111111111", "positions_angstrom": [[4.136, 7.156, 6.37], [3.593, 2.23, 17.393], [7.729, 3.129, 11.348], [8.192, 3.64, 8.688], [0.783, 10.255, 6.022], [3.46, 0.611, 9.054], [5.888, 6.121, 8.589], [3.856, 6.525, 11.588], [10.328, 5.417, 7.967], [1.398, 2.364, 6.516], [1.23, 7.497, 5.941], [4.862, 7.62, 15.971], [8.84, 7.181, 14.32], [1.045, 3.868, 6.092], [2.468, 2.881, 9.898], [9.166, 0.664, 8.887], [3.33, 0.616, 7.447], [4.938, 7.411, 8.986], [4.978, 6.213, 12.682], [4.761, 0.127, 6.908], [8.449, 4.858, 13.219], [0.894, 3.244, 14.909], [5.347, 4.935, 7.567], [3.149, 1.054, 11.67], [4.253, 4.158, 8.476], [6.572, 8.972, 13.48], [7.31, 9.97, 7.123], [1.183, 6.391, 10.01], [8.969, 6.908, 10.76], [4.71, 5.647, 6.251], [8.715, 3.751, 10.216], [0.608, 2.029, 7.897], [0.932, 1.259, 5.387], [1.024, 0.694, 10.116], [3.703, 7.352, 7.929], [3.437, 5.18, 10.792], [5.804, 9.42, 7.191], [4.781, 2.998, 10.985], [7.016, 9.254, 16.945], [8.168, 1.87, 6.742], [10.43, 1.573, 9.302], [9.794, 10.191, 6.618], [4.657, 2.485, 16.179], [5.657, 1.062, 12.518], [2.473, 7.192, 12.137], [0.265, 6.257, 5.498], [1.03, 7.616, 7.571], [5.348, 8.243, 6.123], [2.071, 10.156, 7.04], [5.714, 8.797, 8.695], [7.937, 3.423, 7.115], [10.048, 2.819, 10.249], [8.584, 0.428, 7.365], [2.523, 1.273, 10.2], [3.772, 3.835, 9.995], [1.061, 6.545, 11.645], [6.418, 3.913, 6.938], [10.377, 4.962, 6.405], [2.784, 7.264, 5.513], [4.492, 7.526, 10.505], [10.173, 7.418, 11.788], [7.582, 7.301, 11.437], [9.044, 5.292, 10.559], [0.256, 6.779, 8.736], [4.35, 2.006, 12.212], [3.356, 7.811, 15.403], [2.973, 2.084, 6.817], [9.416, 7.52, 9.306], [0.846, 8.879, 5.171], [0.814, 5.287, 12.636], [8.918, 4.305, 6.16], [4.657, 3.459, 14.846], [3.586, 0.277, 24.765], [10.205, 7.274, 23.302], [6.072, 2.025, 23.001], [8.53, 5.581, 20.632], [6.069, 5.524, 23.009], [4.693, 7.213, 21.099], [7.361, 0.058, 20.638], [9.945, 3.622, 20.823], [9.214, 1.452, 14.757], [6.766, 0.126, 17.702], [0.82, 9.023, 23.009], [9.864, 8.89, 19.127], [0.818, 5.525, 23.015], [0.714, 7.333, 19.537], [9.877, 0.259, 21.203], [2.292, 2.025, 24.393], [5.846, 0.445, 19.381], [8.834, 3.773, 24.77], [8.795, 2.03, 22.806], [6.69, 0.769, 14.81], [9.536, 1.412, 18.953], [3.548, 2.032, 22.809], [4.634, 0.445, 21.128], [10.205, 3.775, 23.298], [3.103, 2.012, 20.737], [2.738, 3.629, 17.517], [0.758, 3.993, 19.182], [8.594, 1.962, 20.644], [6.07, 9.024, 23.006], [4.911, 9.073, 19.322], [4.506, 6.901, 17.4], [3.546, 9.023, 22.813], [3.583, 3.774, 24.768], [8.792, 5.524, 22.813], [2.291, 5.523, 24.398], [3.364, 9.053, 20.675], [4.651, 3.675, 21.21], [2.881, 5.56, 16.822], [2.291, 9.023, 24.397], [8.65, 9.031, 20.755], [8.834, 0.277, 24.76], [8.832, 7.274, 24.772], [7.54, 9.023, 24.394], [7.421, 7.395, 20.636], [10.208, 0.275, 23.293], [6.393, 3.773, 24.819], [3.543, 5.524, 22.812], [7.542, 2.025, 24.39], [3.582, 7.274, 24.766], [4.958, 0.275, 23.295], [6.395, 0.276, 24.819], [1.143, 3.773, 24.825], [3.288, 5.577, 20.719], [7.54, 5.523, 24.396], [1.149, 5.887, 15.916], [6.006, 3.841, 19.73], [1.145, 0.276, 24.82], [1.142, 7.276, 24.829], [6.392, 7.275, 24.822], [9.957, 7.298, 21.197], [1.616, 2.07, 19.253], [5.618, 9.067, 16.053], [4.954, 3.774, 23.294], [8.794, 9.021, 22.811], [7.449, 3.861, 21.12], [2.137, 7.271, 20.976], [0.82, 2.026, 23.006], [4.955, 7.272, 23.296], [2.168, 0.227, 20.826], [5.825, 7.11, 19.212], [1.03, 8.863, 16.774], [7.119, 5.407, 19.125], [4.614, 5.333, 19.253], [7.09, 8.001, 17.941], [2.952, 0.754, 17.186], [0.59, 9.621, 14.059], [7.82, 2.505, 13.403], [0.674, 0.197, 18.797], [9.014, 9.767, 14.11], [8.961, 3.771, 15.392], [5.965, 6.687, 15.23], [10.199, 5.304, 14.484], [8.351, 9.355, 16.031], [3.895, 2.746, 13.576], [6.963, 6.573, 13.401], [10.444, 3.459, 17.441], [2.034, 8.916, 19.094], [8.475, 0.553, 12.573], [3.97, 10.333, 14.283], [6.179, 3.652, 14.278], [2.15, 3.911, 20.79], [2.16, 9.766, 15.545], [5.643, 10.361, 13.897], [1.973, 5.772, 18.828], [10.317, 2.544, 15.963], [6.986, 2.176, 19.325], [9.979, 5.684, 19.223], [0.445, 0.974, 16.532], [3.902, 4.799, 15.32], [4.385, 2.107, 18.92]]}, "structure_after_r2SCAN": {"cell_angstrom": [10.5, 10.5, 30.0], "elements": "Si Si O O Si O O Si O Si Si Si O O O O Si Si O O O O Si O O O O O Si O Si O O O O O Si O Si O Si O O O O O O O O O Si O Si Si Si Si O Si O O O O O Si Si O O O O O O Si O Hf O Hf O O O O O O O O O Hf O Hf Hf O O O O O O Hf Hf O Hf Hf O O O O O O Hf Hf O Hf Hf Hf O O Hf O Hf O O Hf O Hf O O Hf Hf O Hf O O O O O O Hf O O O O Hf O Hf O O O O O O Pa Pa Pa O O Pa O O Pa O O O O O O Pa V O V O O O O O", "tags": "0110000100011010001011010101101001010110101110000001011100011110110101012221211111212112122112121111211222211121222122222222121122211122112211111111111111111111111111111111", "positions_angstrom": [[4.136, 7.156, 6.37], [3.678, 2.144, 17.362], [7.795, 3.159, 11.393], [8.192, 3.64, 8.688], [0.783, 10.255, 6.022], [3.46, 0.611, 9.054], [5.888, 6.121, 8.589], [3.854, 6.526, 11.582], [10.328, 5.417, 7.967], [1.398, 2.364, 6.516], [1.23, 7.497, 5.941], [4.869, 7.605, 15.899], [8.884, 7.175, 14.246], [1.045, 3.868, 6.092], [2.479, 2.878, 9.922], [9.166, 0.664, 8.887], [3.33, 0.616, 7.447], [4.938, 7.411, 8.986], [4.997, 6.24, 12.668], [4.761, 0.127, 6.908], [8.455, 4.885, 13.233], [0.933, 3.335, 14.823], [5.347, 4.935, 7.567], [3.225, 1.038, 11.654], [4.253, 4.158, 8.476], [6.678, 8.991, 13.441], [7.31, 9.97, 7.123], [1.175, 6.388, 10.014], [8.976, 6.926, 10.724], [4.71, 5.647, 6.251], [8.736, 3.762, 10.208], [0.608, 2.029, 7.897], [0.932, 1.259, 5.387], [1.03, 0.705, 10.14], [3.703, 7.352, 7.929], [3.442, 5.169, 10.811], [5.804, 9.42, 7.191], [4.825, 3.006, 10.958], [7.084, 9.106, 16.874], [8.168, 1.87, 6.742], [10.437, 1.568, 9.299], [9.794, 10.191, 6.618], [4.708, 2.44, 16.122], [5.756, 1.142, 12.544], [2.477, 7.214, 12.119], [0.265, 6.257, 5.498], [1.03, 7.616, 7.571], [5.348, 8.243, 6.123], [2.071, 10.156, 7.04], [5.714, 8.797, 8.695], [7.937, 3.423, 7.115], [10.071, 2.838, 10.225], [8.584, 0.428, 7.365], [2.539, 1.269, 10.206], [3.781, 3.836, 9.994], [1.052, 6.588, 11.639], [6.418, 3.913, 6.938], [10.377, 4.962, 6.405], [2.784, 7.264, 5.513], [4.478, 7.535, 10.498], [10.173, 7.484, 11.74], [7.577, 7.298, 11.397], [9.063, 5.31, 10.542], [0.256, 6.779, 8.736], [4.41, 2.014, 12.185], [3.405, 7.918, 15.288], [2.973, 2.084, 6.817], [9.41, 7.532, 9.273], [0.846, 8.879, 5.171], [0.773, 5.378, 12.682], [8.918, 4.305, 6.16], [4.67, 3.443, 14.81], [3.605, 0.118, 24.701], [10.225, 7.115, 23.238], [6.091, 1.866, 22.937], [8.55, 5.44, 20.569], [6.089, 5.365, 22.945], [4.73, 7.047, 21.014], [7.402, -0.085, 20.605], [9.984, 3.457, 20.776], [9.33, 1.358, 14.823], [6.914, -0.069, 17.73], [0.84, 8.864, 22.945], [9.954, 8.752, 19.108], [0.837, 5.366, 22.951], [0.767, 7.163, 19.538], [9.931, 0.105, 21.128], [2.312, 1.866, 24.329], [5.906, 0.303, 19.344], [8.853, 3.614, 24.706], [8.814, 1.871, 22.742], [6.822, 0.792, 14.81], [9.666, 1.286, 18.893], [3.567, 1.873, 22.745], [4.655, 0.291, 21.057], [10.224, 3.616, 23.234], [3.149, 1.878, 20.669], [2.77, 3.503, 17.46], [0.779, 3.81, 19.147], [8.649, 1.797, 20.57], [6.09, 8.865, 22.942], [4.997, 8.921, 19.27], [4.478, 6.859, 17.306], [3.565, 8.864, 22.749], [3.603, 3.615, 24.704], [8.811, 5.364, 22.749], [2.311, 5.364, 24.334], [3.428, 8.869, 20.601], [4.686, 3.541, 21.135], [2.905, 5.454, 16.842], [2.311, 8.864, 24.333], [8.698, 8.884, 20.699], [8.854, 0.118, 24.696], [8.852, 7.115, 24.708], [7.56, 8.864, 24.33], [7.454, 7.274, 20.521], [10.228, 0.116, 23.229], [6.412, 3.614, 24.755], [3.562, 5.364, 22.748], [7.562, 1.866, 24.326], [3.602, 7.114, 24.702], [4.978, 0.116, 23.231], [6.414, 0.117, 24.755], [1.162, 3.614, 24.761], [3.337, 5.405, 20.653], [7.56, 5.364, 24.332], [1.19, 5.899, 15.963], [6.057, 3.689, 19.657], [1.165, 0.116, 24.756], [1.162, 7.117, 24.765], [6.412, 7.116, 24.758], [9.965, 7.144, 21.152], [1.711, 1.938, 19.164], [5.665, 9.042, 15.999], [4.974, 3.615, 23.23], [8.814, 8.862, 22.747], [7.484, 3.714, 21.055], [2.171, 7.079, 20.982], [0.84, 1.867, 22.942], [4.975, 7.113, 23.232], [2.205, 0.064, 20.661], [5.873, 6.955, 19.112], [1.138, 9.09, 16.841], [7.164, 5.258, 19.059], [4.647, 5.189, 19.133], [7.116, 7.784, 17.779], [3.134, 0.622, 17.183], [0.645, 9.628, 14.087], [7.894, 2.578, 13.458], [0.791, 0.034, 18.751], [9.08, 9.794, 14.058], [9.004, 3.711, 15.27], [5.975, 6.684, 15.152], [10.198, 5.338, 14.528], [8.396, 9.252, 15.938], [3.898, 2.764, 13.531], [6.992, 6.558, 13.343], [10.445, 3.406, 17.36], [2.115, 8.663, 19.061], [8.523, 0.67, 12.612], [4.099, 10.408, 14.257], [6.191, 3.649, 14.249], [2.18, 3.75, 20.751], [2.285, 9.83, 15.482], [5.767, 10.395, 13.887], [2.005, 5.595, 18.824], [10.446, 2.49, 15.883], [7.054, 2.024, 19.271], [10.015, 5.522, 19.193], [0.789, 1.074, 16.419], [3.922, 4.774, 15.3], [4.476, 2.03, 18.868]]}, "run_times": ["melt and quench of 2 cells with the learned potential PET-MAD, 64 runs (172 atoms): 1,989 to 6,439 s each on 4 vCPUs (AMD EPYC, Intel Xeon).", "r²SCAN relaxation, 128 runs (172 atoms): 423 to 2,079 s each on 16 vCPUs (AMD EPYC, Intel Xeon).", "HSE06 single point, 4 runs (172 atoms): 623 to 1,666 s each on 16 vCPUs (AMD EPYC, Intel Xeon)."]}